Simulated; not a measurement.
{"formula": "ScNi2Ge", "space_group": "P6_3/mmc", "property": "relaxed structure and formation energy", "method": {"name": "r²SCAN", "program": "dft", "known_error": "On alloys and other crystals with few anions or none in our tests, it missed measured formation enthalpies by 0.05 eV per atom and volumes by 1.5% on average. Its competing phases and elements may have used any of our builds. Put on one zero, their energies agreed within 0.13 meV per atom in nine of ten, but about one magnetic run in fifty ended in another state."}, "notes": ["A learned potential took the relaxation's first steps, and DFT finished it. No distortion of lower symmetry was looked for, except any that an order of spins or orbitals brings, so the crystal may be unstable against one.", "The hull is built from a list of measured and predicted phases of these elements, in the same method. Most of those were relaxed by a learned potential and then loosely by DFT, which in a few left the potential's cell as it was.", "In our tests the cohesive energies of 22 transition metals missed by 0.4 eV per atom on average, and a compound carries its elements' errors in proportion.", "The states at the Fermi level are averaged over about 0.1 eV.", "The formation energy is relative to hcp Sc (ferromagnetic in r²SCAN, unlike the real metal; the moments lower that metal by about 40 meV per Sc atom), ferromagnetic fcc Ni and diamond Ge."], "structure": {"cell": {"a": 3.995, "c": 8.17}, "sites": [["Sc", "2c", "1/3", "2/3", 0.25], ["Ni", "4f", "1/3", "2/3", 0.5806], ["Ge", "2a", 0, 0, 0]], "relaxed_in": "r²SCAN", "before_relaxation": {"source": "a calculated one from the Alexandria database", "space_group": "P6_3/mmc", "cell": {"a": 4.045, "c": 8.178}, "sites": [["Sc", "2c", "1/3", "2/3", 0.25], ["Ni", "4f", "1/3", "2/3", 0.582], ["Ge", "2a", 0, 0, 0]]}}, "values": {"formation_energy_eV_per_atom": -0.635, "energy_above_hull_meV_per_atom": 27, "cohesive_energy_eV_per_atom": 4.94, "band_gap_eV": 0.0, "states_at_fermi_level_per_eV_per_atom": 0.51, "unenhanced_sommerfeld_coefficient_mJ_per_K2_per_mol_of_atoms": 1.19, "density_g_per_cm3": 6.91, "volume_Å3_per_atom": 14.12, "magnetic_order": "none", "dimensions_of_bonding": 3, "is_polar": false, "nearest_neighbours_Å": {"Ni–Ge": 2.4, "Sc–Ni": 2.69}, "neighbours": {"Sc": "8 Ni (6 at 2.69 and 2 at 2.70 Å) and 6 Ge at 3.08 Å", "Ni": "3 Ge at 2.40 Å, 4 Ni (3 at 2.66 and 1 at 2.77 Å) and 4 Sc (3 at 2.69 and 1 at 2.70 Å)", "Ge": "6 Ni at 2.40 Å and 6 Sc at 3.08 Å"}, "shortest_distances_of_other_pairs_Å": {"Sc–Sc": 4.0, "Ge–Ge": 4.0}, "lowest_mixture_of_other_formulas": [{"formula": "Sc6Ni16Ge7", "space_group": "Fm-3m", "share_of_atoms": 0.604, "formation_energy_eV_per_atom": -0.6, "structure_is_from": "the Materials Project"}, {"formula": "ScNiGe", "space_group": "Pnma", "share_of_atoms": 0.312, "formation_energy_eV_per_atom": -0.849, "structure_is_from": "the Materials Project"}, {"formula": "ScNi3", "space_group": "R-3m", "share_of_atoms": 0.083, "formation_energy_eV_per_atom": -0.401, "structure_is_by_analogy": true}], "energy_above_that_mixture_meV_per_atom": 27}, "notes_on_the_results": {"notes": ["Another structure of this formula, one built by analogy with a form of ScNi₂Sn, in space group Fm-3m, lies 92 meV per atom above the crystal.", "The relaxed crystal is itself among the listed phases, one from Alexandria.", "No lower state came from starting with parallel spins."]}, "run_times": {"relaxation_and_ground_state": ["The learned potential PET-OMat, first guess at the structure, which DFT may not use (8 atoms): 11 s on 4 vCPUs (AMD EPYC).", "r²SCAN single point, 5 runs (8 atoms): from 10 s (882 k-points) to 17 s (108 k-points, spin-polarised) on 4 vCPUs, summing to 66 s.", "r²SCAN relaxation, 2 runs (8 atoms): 13 s (405 k-points, 6 steps) and 27 s (882 k-points, 4 steps) on 4 vCPUs (Intel Xeon).", "r²SCAN single point with band energies (8 atoms, 500 k-points, bands at 185 k-points): 36 s on 4 vCPUs (AMD EPYC 7R13).", "Together these used 10 vCPU-minutes."]}}